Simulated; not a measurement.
{"series": "A molecule breaks one of a surface atom's bonds (the etchant: HF; the surface: α-cristobalite SiO₂(101) with 4.9 single silanols per nm²; the site: 1; the bond: to *O (a back bond); the atom's end groups: F₂; the atom's bonds to the solid: 2; the earlier steps: 1 × HF; the reacting element: Ti)", "what_changes": "the proton's relay", "about": "These values are gathered from the members' own records, and the series may have further members that aren't given here. A pair of members is compared in the methods that have both. The methods disagree on it if two put it in opposite orders, each by more than any stated margin, and it's otherwise too close to tell if one is within that margin. Signs are counted likewise. A percentage is null where the mean size is within the margin. Agreement between methods doesn't show that they're right.", "quantities": [{"quantity": "the barrier from the lowest earlier minimum on the surface to the saddle, in eV", "methods_and_checks": ["Plane-wave PAW DFT on slabs in VASP 6.6.1, with no zero-point terms. A learned potential proposed the structures, r²SCAN+rVV10 converged them, and any other method is a single point on those. Where 17 saddles from the same search were set against experiments, mostly for small molecules on silicon and metals, r²SCAN+rVV10's energy from the gas was off by 0.38 eV on average (70% of their mean size), and too low in 16. Against seven measured activation energies of eliminations from silanes, halodisilanes and germanes in the gas, r²SCAN+rVV10 with zero-point terms was off by 0.18 eV on average (8%), and missed our mark on the changes between like reactions (0.28 eV off, or about 100% of their mean size). On those molecules ωB97M-V (7%) and CCSD(T) (5%) met our marks. The highest step of one atom's removal didn't predict the measured activation energies of eight whole etches of Si and SiO₂, and missed our mark. Three of those, all by halogens or their atoms, had a stage for which no path to a stable product was found, and the other five were off by 0.8 eV on average (about 80%). These checks, and any counts of repeated searches, are from calculations in our DFT code, another code. The quickest 26 of 28 steps that were searched afresh in both codes had the same sort of outcome, though in one a search found only a part of the path. Their r²SCAN+rVV10 barriers and other energies differed by a mean 0.018 eV (under 2%), and by at most 0.05 eV but for two reaction energies (0.13 and 0.28 eV), whose searches probably found different products. The other 2 weren't compared. RPBE has no dispersion term, so can put a state that dispersion binds, as it does a large adsorbed molecule, far too high. The methods' agreement is therefore also counted without it. A value “on a cluster” is a hybrid's on the slab, corrected to the named method on a cluster that is cut from it, and so isn't independent of that hybrid's."], "members": [{"member": "H₂O", "note": "Its path passes a lower adduct in which the bond stays as a dative one (intermediate 1, 0.31 eV below the product in r²SCAN+rVV10 with the relay still bound, and perhaps far less without it), and like steps that are written as additions stop at that adduct.", "r²SCAN+rVV10": 0.66, "HSE06-D3(BJ)": 0.65, "rev-vdW-DF2": 0.65, "RPBE": 0.44, "ωB97M-V on a cluster": 0.59}, {"member": "none", "r²SCAN+rVV10": 0.51, "HSE06-D3(BJ)": 0.65, "rev-vdW-DF2": 0.58, "RPBE": 0.7, "ωB97M-V on a cluster": 0.64}], "agreement": {"margin": 0.03, "all methods but RPBE and ωB97M-V on a cluster": {"on_each_member's_sign": {"agree": 2, "disagree": 0}, "on_each_pair's_order": {"agree": 0, "disagree": 0, "too_close_to_tell": 1}}, "all methods": {"on_each_member's_sign": {"agree": 2, "disagree": 0}, "on_each_pair's_order": {"agree": 0, "disagree": 1}}, "HSE06-D3(BJ) against r²SCAN+rVV10": {"on_each_member's_sign": {"agree": 2, "disagree": 0}, "on_each_pair's_order": {"agree": 0, "disagree": 0, "too_close_to_tell": 1}, "mean_difference": 0.065, "mean_absolute_difference_as_percent_of_the_mean_size": 12.8, "mean_absolute_difference_in_changes_between_members_as_percent_of_their_mean_size": 100.0}, "rev-vdW-DF2 against r²SCAN+rVV10": {"on_each_member's_sign": {"agree": 2, "disagree": 0}, "on_each_pair's_order": {"agree": 1, "disagree": 0}, "mean_difference": 0.03, "mean_absolute_difference_as_percent_of_the_mean_size": 6.8, "mean_absolute_difference_in_changes_between_members_as_percent_of_their_mean_size": 53.3}, "RPBE against r²SCAN+rVV10": {"on_each_member's_sign": {"agree": 2, "disagree": 0}, "on_each_pair's_order": {"agree": 0, "disagree": 1}, "mean_difference": -0.015, "mean_absolute_difference_as_percent_of_the_mean_size": 35.0, "mean_absolute_difference_in_changes_between_members_as_percent_of_their_mean_size": 273.3}, "ωB97M-V on a cluster against r²SCAN+rVV10": {"on_each_member's_sign": {"agree": 2, "disagree": 0}, "on_each_pair's_order": {"agree": 0, "disagree": 1}, "mean_difference": 0.03, "mean_absolute_difference_as_percent_of_the_mean_size": 17.1, "mean_absolute_difference_in_changes_between_members_as_percent_of_their_mean_size": 133.3}}}, {"quantity": "the largest rise on the whole way from the reactants to the products, any desorption included, in eV", "methods_and_checks": ["Plane-wave PAW DFT on slabs in VASP 6.6.1, with no zero-point terms. A learned potential proposed the structures, r²SCAN+rVV10 converged them, and any other method is a single point on those. Where 17 saddles from the same search were set against experiments, mostly for small molecules on silicon and metals, r²SCAN+rVV10's energy from the gas was off by 0.38 eV on average (70% of their mean size), and too low in 16. Against seven measured activation energies of eliminations from silanes, halodisilanes and germanes in the gas, r²SCAN+rVV10 with zero-point terms was off by 0.18 eV on average (8%), and missed our mark on the changes between like reactions (0.28 eV off, or about 100% of their mean size). On those molecules ωB97M-V (7%) and CCSD(T) (5%) met our marks. The highest step of one atom's removal didn't predict the measured activation energies of eight whole etches of Si and SiO₂, and missed our mark. Three of those, all by halogens or their atoms, had a stage for which no path to a stable product was found, and the other five were off by 0.8 eV on average (about 80%). These checks, and any counts of repeated searches, are from calculations in our DFT code, another code. The quickest 26 of 28 steps that were searched afresh in both codes had the same sort of outcome, though in one a search found only a part of the path. Their r²SCAN+rVV10 barriers and other energies differed by a mean 0.018 eV (under 2%), and by at most 0.05 eV but for two reaction energies (0.13 and 0.28 eV), whose searches probably found different products. The other 2 weren't compared. RPBE has no dispersion term, so can put a state that dispersion binds, as it does a large adsorbed molecule, far too high. The methods' agreement is therefore also counted without it. A value “on a cluster” is a hybrid's on the slab, corrected to the named method on a cluster that is cut from it, and so isn't independent of that hybrid's."], "members": [{"member": "H₂O", "note": "Its path passes a lower adduct in which the bond stays as a dative one (intermediate 1, 0.31 eV below the product in r²SCAN+rVV10 with the relay still bound, and perhaps far less without it), and like steps that are written as additions stop at that adduct. It includes the relay's own desorption.", "r²SCAN+rVV10": 1.0, "HSE06-D3(BJ)": 0.91, "rev-vdW-DF2": 0.87, "RPBE": 0.44, "ωB97M-V on a cluster": 0.9}, {"member": "none", "r²SCAN+rVV10": 0.51, "HSE06-D3(BJ)": 0.65, "rev-vdW-DF2": 0.58, "RPBE": 0.7, "ωB97M-V on a cluster": 0.64}], "agreement": {"margin": 0.03, "all methods but RPBE and ωB97M-V on a cluster": {"on_each_member's_sign": {"agree": 2, "disagree": 0}, "on_each_pair's_order": {"agree": 1, "disagree": 0}}, "all methods": {"on_each_member's_sign": {"agree": 2, "disagree": 0}, "on_each_pair's_order": {"agree": 0, "disagree": 1}}, "HSE06-D3(BJ) against r²SCAN+rVV10": {"on_each_member's_sign": {"agree": 2, "disagree": 0}, "on_each_pair's_order": {"agree": 1, "disagree": 0}, "mean_difference": 0.025, "mean_absolute_difference_as_percent_of_the_mean_size": 15.2, "mean_absolute_difference_in_changes_between_members_as_percent_of_their_mean_size": 46.9}, "rev-vdW-DF2 against r²SCAN+rVV10": {"on_each_member's_sign": {"agree": 2, "disagree": 0}, "on_each_pair's_order": {"agree": 1, "disagree": 0}, "mean_difference": -0.03, "mean_absolute_difference_as_percent_of_the_mean_size": 13.2, "mean_absolute_difference_in_changes_between_members_as_percent_of_their_mean_size": 40.8}, "RPBE against r²SCAN+rVV10": {"on_each_member's_sign": {"agree": 2, "disagree": 0}, "on_each_pair's_order": {"agree": 0, "disagree": 1}, "mean_difference": -0.185, "mean_absolute_difference_as_percent_of_the_mean_size": 49.7, "mean_absolute_difference_in_changes_between_members_as_percent_of_their_mean_size": 153.1}, "ωB97M-V on a cluster against r²SCAN+rVV10": {"on_each_member's_sign": {"agree": 2, "disagree": 0}, "on_each_pair's_order": {"agree": 1, "disagree": 0}, "mean_difference": 0.015, "mean_absolute_difference_as_percent_of_the_mean_size": 15.2, "mean_absolute_difference_in_changes_between_members_as_percent_of_their_mean_size": 46.9}}}, {"quantity": "the saddle's energy from the gas, in eV", "methods_and_checks": ["Plane-wave PAW DFT on slabs in VASP 6.6.1, with no zero-point terms. A learned potential proposed the structures, r²SCAN+rVV10 converged them, and any other method is a single point on those. Where 17 saddles from the same search were set against experiments, mostly for small molecules on silicon and metals, r²SCAN+rVV10's energy from the gas was off by 0.38 eV on average (70% of their mean size), and too low in 16. Against seven measured activation energies of eliminations from silanes, halodisilanes and germanes in the gas, r²SCAN+rVV10 with zero-point terms was off by 0.18 eV on average (8%), and missed our mark on the changes between like reactions (0.28 eV off, or about 100% of their mean size). On those molecules ωB97M-V (7%) and CCSD(T) (5%) met our marks. The highest step of one atom's removal didn't predict the measured activation energies of eight whole etches of Si and SiO₂, and missed our mark. Three of those, all by halogens or their atoms, had a stage for which no path to a stable product was found, and the other five were off by 0.8 eV on average (about 80%). These checks, and any counts of repeated searches, are from calculations in our DFT code, another code. The quickest 26 of 28 steps that were searched afresh in both codes had the same sort of outcome, though in one a search found only a part of the path. Their r²SCAN+rVV10 barriers and other energies differed by a mean 0.018 eV (under 2%), and by at most 0.05 eV but for two reaction energies (0.13 and 0.28 eV), whose searches probably found different products. The other 2 weren't compared. RPBE has no dispersion term, so can put a state that dispersion binds, as it does a large adsorbed molecule, far too high. The methods' agreement is therefore also counted without it. A value “on a cluster” is a hybrid's on the slab, corrected to the named method on a cluster that is cut from it, and so isn't independent of that hybrid's."], "members": [{"member": "H₂O", "note": "Its path passes a lower adduct in which the bond stays as a dative one (intermediate 1, 0.31 eV below the product in r²SCAN+rVV10 with the relay still bound, and perhaps far less without it), and like steps that are written as additions stop at that adduct.", "r²SCAN+rVV10": -0.83, "HSE06-D3(BJ)": -0.61, "rev-vdW-DF2": -0.61, "RPBE": -0.03, "ωB97M-V on a cluster": -0.68}, {"member": "none", "r²SCAN+rVV10": -0.21, "HSE06-D3(BJ)": -0.02, "rev-vdW-DF2": -0.09, "RPBE": 0.31, "ωB97M-V on a cluster": -0.03}], "agreement": {"margin": 0.03, "all methods but RPBE and ωB97M-V on a cluster": {"on_each_member's_sign": {"agree": 1, "disagree": 0, "too_close_to_tell": 1}, "on_each_pair's_order": {"agree": 1, "disagree": 0}}, "all methods": {"on_each_member's_sign": {"agree": 0, "disagree": 1, "too_close_to_tell": 1}, "on_each_pair's_order": {"agree": 1, "disagree": 0}}, "HSE06-D3(BJ) against r²SCAN+rVV10": {"on_each_member's_sign": {"agree": 1, "disagree": 0, "too_close_to_tell": 1}, "on_each_pair's_order": {"agree": 1, "disagree": 0}, "mean_difference": 0.205, "mean_absolute_difference_as_percent_of_the_mean_size": 39.4, "mean_absolute_difference_in_changes_between_members_as_percent_of_their_mean_size": 4.8}, "rev-vdW-DF2 against r²SCAN+rVV10": {"on_each_member's_sign": {"agree": 2, "disagree": 0}, "on_each_pair's_order": {"agree": 1, "disagree": 0}, "mean_difference": 0.17, "mean_absolute_difference_as_percent_of_the_mean_size": 32.7, "mean_absolute_difference_in_changes_between_members_as_percent_of_their_mean_size": 16.1}, "RPBE against r²SCAN+rVV10": {"on_each_member's_sign": {"agree": 0, "disagree": 1, "too_close_to_tell": 1}, "on_each_pair's_order": {"agree": 1, "disagree": 0}, "mean_difference": 0.66, "mean_absolute_difference_as_percent_of_the_mean_size": 126.9, "mean_absolute_difference_in_changes_between_members_as_percent_of_their_mean_size": 45.2}, "ωB97M-V on a cluster against r²SCAN+rVV10": {"on_each_member's_sign": {"agree": 1, "disagree": 0, "too_close_to_tell": 1}, "on_each_pair's_order": {"agree": 1, "disagree": 0}, "mean_difference": 0.165, "mean_absolute_difference_as_percent_of_the_mean_size": 31.7, "mean_absolute_difference_in_changes_between_members_as_percent_of_their_mean_size": 4.8}}}, {"quantity": "the adsorption energy, in eV", "methods_and_checks": ["Plane-wave PAW DFT on slabs in VASP 6.6.1, with no zero-point terms. A learned potential proposed the structures, r²SCAN+rVV10 converged them, and any other method is a single point on those. Where 17 saddles from the same search were set against experiments, mostly for small molecules on silicon and metals, r²SCAN+rVV10's energy from the gas was off by 0.38 eV on average (70% of their mean size), and too low in 16. Against seven measured activation energies of eliminations from silanes, halodisilanes and germanes in the gas, r²SCAN+rVV10 with zero-point terms was off by 0.18 eV on average (8%), and missed our mark on the changes between like reactions (0.28 eV off, or about 100% of their mean size). On those molecules ωB97M-V (7%) and CCSD(T) (5%) met our marks. The highest step of one atom's removal didn't predict the measured activation energies of eight whole etches of Si and SiO₂, and missed our mark. Three of those, all by halogens or their atoms, had a stage for which no path to a stable product was found, and the other five were off by 0.8 eV on average (about 80%). These checks, and any counts of repeated searches, are from calculations in our DFT code, another code. The quickest 26 of 28 steps that were searched afresh in both codes had the same sort of outcome, though in one a search found only a part of the path. Their r²SCAN+rVV10 barriers and other energies differed by a mean 0.018 eV (under 2%), and by at most 0.05 eV but for two reaction energies (0.13 and 0.28 eV), whose searches probably found different products. The other 2 weren't compared. RPBE has no dispersion term, so can put a state that dispersion binds, as it does a large adsorbed molecule, far too high. The methods' agreement is therefore also counted without it. A value “on a cluster” is a hybrid's on the slab, corrected to the named method on a cluster that is cut from it, and so isn't independent of that hybrid's."], "members": [{"member": "H₂O", "note": "Its path passes a lower adduct in which the bond stays as a dative one (intermediate 1, 0.31 eV below the product in r²SCAN+rVV10 with the relay still bound, and perhaps far less without it), and like steps that are written as additions stop at that adduct.", "r²SCAN+rVV10": -1.48, "HSE06-D3(BJ)": -1.25, "rev-vdW-DF2": -1.26, "RPBE": -0.47, "ωB97M-V on a cluster": -1.27}, {"member": "none", "r²SCAN+rVV10": -0.72, "HSE06-D3(BJ)": -0.67, "rev-vdW-DF2": -0.66, "RPBE": -0.39, "ωB97M-V on a cluster": -0.67}], "agreement": {"margin": 0.03, "all methods but RPBE and ωB97M-V on a cluster": {"on_each_member's_sign": {"agree": 2, "disagree": 0}, "on_each_pair's_order": {"agree": 1, "disagree": 0}}, "all methods": {"on_each_member's_sign": {"agree": 2, "disagree": 0}, "on_each_pair's_order": {"agree": 1, "disagree": 0}}, "HSE06-D3(BJ) against r²SCAN+rVV10": {"on_each_member's_sign": {"agree": 2, "disagree": 0}, "on_each_pair's_order": {"agree": 1, "disagree": 0}, "mean_difference": 0.14, "mean_absolute_difference_as_percent_of_the_mean_size": 12.7, "mean_absolute_difference_in_changes_between_members_as_percent_of_their_mean_size": 23.7}, "rev-vdW-DF2 against r²SCAN+rVV10": {"on_each_member's_sign": {"agree": 2, "disagree": 0}, "on_each_pair's_order": {"agree": 1, "disagree": 0}, "mean_difference": 0.14, "mean_absolute_difference_as_percent_of_the_mean_size": 12.7, "mean_absolute_difference_in_changes_between_members_as_percent_of_their_mean_size": 21.1}, "RPBE against r²SCAN+rVV10": {"on_each_member's_sign": {"agree": 2, "disagree": 0}, "on_each_pair's_order": {"agree": 1, "disagree": 0}, "mean_difference": 0.67, "mean_absolute_difference_as_percent_of_the_mean_size": 60.9, "mean_absolute_difference_in_changes_between_members_as_percent_of_their_mean_size": 89.5}, "ωB97M-V on a cluster against r²SCAN+rVV10": {"on_each_member's_sign": {"agree": 2, "disagree": 0}, "on_each_pair's_order": {"agree": 1, "disagree": 0}, "mean_difference": 0.13, "mean_absolute_difference_as_percent_of_the_mean_size": 11.8, "mean_absolute_difference_in_changes_between_members_as_percent_of_their_mean_size": 21.1}}}, {"quantity": "the reaction energy, in eV", "methods_and_checks": ["Plane-wave PAW DFT on slabs in VASP 6.6.1, with no zero-point terms. A learned potential proposed the structures, r²SCAN+rVV10 converged them, and any other method is a single point on those. Where 17 saddles from the same search were set against experiments, mostly for small molecules on silicon and metals, r²SCAN+rVV10's energy from the gas was off by 0.38 eV on average (70% of their mean size), and too low in 16. Against seven measured activation energies of eliminations from silanes, halodisilanes and germanes in the gas, r²SCAN+rVV10 with zero-point terms was off by 0.18 eV on average (8%), and missed our mark on the changes between like reactions (0.28 eV off, or about 100% of their mean size). On those molecules ωB97M-V (7%) and CCSD(T) (5%) met our marks. The highest step of one atom's removal didn't predict the measured activation energies of eight whole etches of Si and SiO₂, and missed our mark. Three of those, all by halogens or their atoms, had a stage for which no path to a stable product was found, and the other five were off by 0.8 eV on average (about 80%). These checks, and any counts of repeated searches, are from calculations in our DFT code, another code. The quickest 26 of 28 steps that were searched afresh in both codes had the same sort of outcome, though in one a search found only a part of the path. Their r²SCAN+rVV10 barriers and other energies differed by a mean 0.018 eV (under 2%), and by at most 0.05 eV but for two reaction energies (0.13 and 0.28 eV), whose searches probably found different products. The other 2 weren't compared. RPBE has no dispersion term, so can put a state that dispersion binds, as it does a large adsorbed molecule, far too high. The methods' agreement is therefore also counted without it. A value “on a cluster” is a hybrid's on the slab, corrected to the named method on a cluster that is cut from it, and so isn't independent of that hybrid's. A relay comes back unchanged, so it can't change this energy. Any differences here only show which forms of the surface and the product each case's search found."], "members": [{"member": "H₂O", "note": "Its path passes a lower adduct in which the bond stays as a dative one (intermediate 1, 0.31 eV below the product in r²SCAN+rVV10 with the relay still bound, and perhaps far less without it), and like steps that are written as additions stop at that adduct. It's to the lowest product found. The path's own is -0.49 eV in r²SCAN+rVV10. The lowest product also has Ti81–O98 and Ti81–O105 formed, and O57–Ti81 parted, which its energy includes.", "r²SCAN+rVV10": -0.59, "HSE06-D3(BJ)": -0.38, "rev-vdW-DF2": -0.48, "RPBE": -0.22}, {"member": "none", "note": "It's to the lowest product found. The path's own is -0.49 eV in r²SCAN+rVV10. The lowest product also has Ti81–O98 and Ti81–O105 formed, and O57–Ti81 parted, which its energy includes.", "r²SCAN+rVV10": -0.59, "HSE06-D3(BJ)": -0.38, "rev-vdW-DF2": -0.48, "RPBE": -0.23}], "agreement": {"margin": 0.03, "all methods but RPBE": {"on_each_member's_sign": {"agree": 2, "disagree": 0}, "on_each_pair's_order": {"agree": 0, "disagree": 0, "too_close_to_tell": 1}}, "all methods": {"on_each_member's_sign": {"agree": 2, "disagree": 0}, "on_each_pair's_order": {"agree": 0, "disagree": 0, "too_close_to_tell": 1}}, "HSE06-D3(BJ) against r²SCAN+rVV10": {"on_each_member's_sign": {"agree": 2, "disagree": 0}, "on_each_pair's_order": {"agree": 0, "disagree": 0, "too_close_to_tell": 1}, "mean_difference": 0.21, "mean_absolute_difference_as_percent_of_the_mean_size": 35.6, "mean_absolute_difference_in_changes_between_members_as_percent_of_their_mean_size": null}, "rev-vdW-DF2 against r²SCAN+rVV10": {"on_each_member's_sign": {"agree": 2, "disagree": 0}, "on_each_pair's_order": {"agree": 0, "disagree": 0, "too_close_to_tell": 1}, "mean_difference": 0.11, "mean_absolute_difference_as_percent_of_the_mean_size": 18.6, "mean_absolute_difference_in_changes_between_members_as_percent_of_their_mean_size": null}, "RPBE against r²SCAN+rVV10": {"on_each_member's_sign": {"agree": 2, "disagree": 0}, "on_each_pair's_order": {"agree": 0, "disagree": 0, "too_close_to_tell": 1}, "mean_difference": 0.365, "mean_absolute_difference_as_percent_of_the_mean_size": 61.9, "mean_absolute_difference_in_changes_between_members_as_percent_of_their_mean_size": null}}}]}